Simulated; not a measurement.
{"formula": "SrIrCuAl5", "space_group": "Imm2", "property": "relaxed structure and formation energy", "method": {"name": "r²SCAN", "program": "dft", "known_error": "On alloys and other crystals with few anions or none in our tests, it missed measured formation enthalpies by 0.05 eV per atom and volumes by 1.5% on average. Its competing phases and elements may have used any of our builds. Put on one zero, their energies agreed within 0.13 meV per atom in nine of ten, but about one magnetic run in fifty ended in another state."}, "notes": ["A learned potential took the relaxation's first steps, and DFT finished it. No distortion of lower symmetry was looked for, except any that an order of spins or orbitals brings, so the crystal may be unstable against one.", "The values with spin–orbit coupling rest on a further run, with no atom moved. All the others leave it out.", "The hull is built from a list of measured and predicted phases of these elements, in the same method. Most of those were relaxed by a learned potential and then loosely by DFT, which in a few left the potential's cell as it was.", "In our tests the cohesive energies of 22 transition metals missed by 0.4 eV per atom on average, and a compound carries its elements' errors in proportion.", "The states at the Fermi level are averaged over about 0.1 eV.", "A label such as Al1 counts that element's sites, in the structure's order.", "The formation energy is relative to fcc Sr (ferromagnetic in r²SCAN, unlike the real metal; the moments lower that metal by about 8 meV per Sr atom), fcc Ir, fcc Cu and fcc Al.", "Our list of phases has no other structure of this formula, so none was compared."], "values": {"formation_energy_eV_per_atom": -0.549, "energy_above_hull_meV_per_atom": 15, "cohesive_energy_eV_per_atom": 4.4, "band_gap_eV": 0.0, "states_at_fermi_level_per_eV_per_atom": 0.27, "unenhanced_sommerfeld_coefficient_mJ_per_K2_per_mol_of_atoms": 0.64, "density_g_per_cm3": 5.41, "volume_Å3_per_atom": 18.36, "magnetic_order": "none", "formation_energy_with_spin_orbit_eV_per_atom": -0.544, "band_gap_with_spin_orbit_eV": 0.0, "states_at_fermi_level_with_spin_orbit_per_eV_per_atom": 0.28, "dimensions_of_bonding": 3, "is_polar": true, "nearest_neighbours_Å": {"Cu–Al": 2.34, "Ir–Al": 2.39, "Sr–Cu": 3.26}, "neighbours": {"Sr": "2 Cu at 3.26 Å, 2 Ir at 3.38 Å, 14 Al at 3.43 to 3.68 Å and 2 Sr at 4.06 Å", "Ir": "7 Al (1 at 2.39, 2 at 2.51 and 4 at 2.54 Å) and 2 Sr at 3.38 Å", "Cu": "7 Al (1 at 2.34, 2 at 2.47 and 4 at 2.58 Å) and 2 Sr at 3.26 Å", "Al1": "1 Cu at 2.34 Å, 1 Ir at 2.39 Å (Cu–Al–Ir 180°), 8 Al (4 at 2.87 and 4 at 2.96 Å) and 2 Sr at 3.63 Å", "Al2": "1 Cu at 2.47 Å, 2 Ir at 2.54 Å, 6 Al at 2.72 to 3.18 Å and 3 Sr (2 at 3.43 and 1 at 3.68 Å)", "Al3": "1 Ir at 2.51 Å, 2 Cu at 2.58 Å, 6 Al at 2.73 to 3.18 Å and 3 Sr (2 at 3.43 and 1 at 3.65 Å)"}, "lowest_mixture_of_other_formulas": [{"formula": "Sr2Ir3Al9", "space_group": "Cmcm", "share_of_atoms": 0.533, "formation_energy_eV_per_atom": -0.737, "structure_is_by_analogy": true}, {"formula": "SrCu2Al5", "space_group": "Immm", "share_of_atoms": 0.348, "formation_energy_eV_per_atom": -0.324, "structure_is_from": "Alexandria"}, {"formula": "SrCu7Al6", "space_group": "Cmcm", "share_of_atoms": 0.076, "formation_energy_eV_per_atom": -0.351, "structure_is_by_analogy": true}, {"formula": "IrAl3", "space_group": "P6_3/mmc", "share_of_atoms": 0.043, "formation_energy_eV_per_atom": -0.742, "structure_is_from": "the Materials Project"}], "energy_above_that_mixture_meV_per_atom": 15}, "structure": {"cell": {"a": 4.056, "b": 7.252, "c": 9.987}, "sites": [["Sr", "2a", 0, 0, 0], ["Ir", "2b", 0, 0.5, 0.2292], ["Cu", "2b", 0, 0.5, 0.7558], ["Al", "2b", 0, 0.5, 0.9903], ["Al", "4d", 0, 0.1873, 0.6581], ["Al", "4d", 0, 0.1885, 0.3392]], "relaxed_in": "r²SCAN", "before_relaxation": {"source": "a calculated one from the Open Quantum Materials Database", "space_group": "Imm2", "cell": {"a": 4.071, "b": 7.294, "c": 10.025}, "sites": [["Sr", "2a", 0, 0, 0], ["Ir", "2b", 0, 0.5, 0.23], ["Cu", "2b", 0, 0.5, 0.7536], ["Al", "2b", 0, 0.5, 0.9897], ["Al", "4d", 0, 0.1882, 0.6554], ["Al", "4d", 0, 0.1902, 0.3426]]}}, "notes_on_the_results": {"notes": ["No lower state came from starting with parallel or opposed spins."]}, "run_times": {"relaxation_and_ground_state": ["The learned potential PET-MAD, first guess at the structure, which DFT may not use (8 atoms): 13 s on 4 vCPUs (AMD EPYC).", "r²SCAN single point, 7 runs (8 atoms): from 8 s (320 k-points, light settings) to 31 s (576 k-points) on 4 vCPUs (AMD EPYC), summing to 96 s.", "r²SCAN single point, 4 runs (16 atoms, spin-polarised, light settings): from 13 s (144 k-points) to 20 s (150 k-points) on 16 vCPUs (AMD EPYC), summing to 68 s.", "r²SCAN relaxation, 2 runs (8 atoms): 9 s (288 k-points, 5 steps) and 16 s (576 k-points, 4 steps) on 16 vCPUs (AMD EPYC).", "r²SCAN single point with band energies (8 atoms, 288 k-points, bands at 244 k-points): 15 s on 16 vCPUs (AMD EPYC).", "r²SCAN single point with density of states (8 atoms, 135 k-points, 1,080-point k-mesh for the density of states): 26 s on 4 vCPUs (AMD EPYC).", "r²SCAN+SOC single point with density of states (8 atoms, 135 k-points, 1,080-point k-mesh for the density of states): 25 s on 16 vCPUs (AMD EPYC).", "Together these used 44 vCPU-minutes."]}}